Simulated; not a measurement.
{"formula": "C24H28O11S2", "space_group": "C2", "property": "effective masses", "method": {"name": "r²SCAN+rVV10 without spin–orbit coupling or phonons, as the bare bands' conductivity masses, averaged over each edge's carriers at 300 K", "program": "The DFT code and BoltzTraP2 26.3.1"}, "notes": ["A carrier's mass is the harmonic mean over directions.", "The distance to the next band is the least at one k-point, among the states within 0.1 eV of the edge.", "A density-of-states mass gives the effective density of states at 300 K, and can lie under the conductivity mass where a band isn't parabolic.", "Values are capped at 50 mₑ. A heavier mass is only rough, and the interpolation's noise can make it far too light.", "Coordinates of k are in the reciprocal axes of the conventional cell.", "The remaining notes are on the crystal's structure and ground state.", "In a crystal of molecules, the gap in r²SCAN+rVV10 was typically 35 to 45% narrower than by G₀W₀ in our tests."], "caution": "Some of these results are doubtful; see the notes after them.", "values": {"electron_mass_mₑ": 6.8, "electron_masses_by_direction_mₑ": {"along b": 2.4, "at 14° from the normal to the bc plane": "over 50", "at 14° from c": "over 50"}, "electron_density_of_states_mass_mₑ": 10, "effective_density_of_conduction_states_at_300_K_per_cm3": 8.1e+20, "conduction_bottom_at": "near k = (0.08, 0.43, 0.42)", "distance_to_the_next_conduction_band_eV": 0.0, "hole_mass_mₑ": 36, "hole_masses_by_direction_mₑ": {"along b": 26, "at 11° from [101]": 31, "at 13° from [10−1]": "over 50"}, "hole_density_of_states_mass_mₑ": 12, "effective_density_of_valence_states_at_300_K_per_cm3": 1.1e+21, "valence_top_at": "Γ", "distance_to_the_next_valence_band_eV": 0.03}, "structure": {"cell": {"a": 15.325, "b": 5.551, "c": 14.696, "beta": 91.5}, "sites": [["C", "4c", 0.0477, 0, 0.0163], ["C", "4c", 0.0496, 0.7215, 0.1492], ["C", "4c", 0.0629, 0.7409, 0.048], ["C", "4c", 0.1005, 0.1275, 0.5506], ["C", "4c", 0.1512, 0.4748, 0.3232], ["C", "4c", 0.1711, 0.1879, 0.9528], ["C", "4c", 0.1634, 0.6907, 0.3701], ["C", "4c", 0.1858, 0.0783, 0.5987], ["C", "4c", 0.2129, 0.2484, 0.8649], ["C", "4c", 0.1992, 0.866, 0.6484], ["C", "4c", 0.2197, 0.3133, 0.3126], ["C", "4c", 0.245, 0.7408, 0.4084], ["H", "4c", -0.0139, 0.7899, 0.1684], ["H", "4c", 0.0516, -0.0053, 0.5685], ["H", "4c", 0.0601, 0.1343, 0.0691], ["H", "4c", 0.1087, 0.1235, 0.4768], ["H", "4c", 0.0761, 0.3064, 0.5672], ["H", "4c", 0.1005, 0.8199, 0.1869], ["H", "4c", 0.1281, 0.6779, 0.0309], ["H", "4c", 0.1092, 0.8145, 0.3763], ["H", "4c", 0.1456, 0.7407, 0.6557], ["H", "4c", 0.1644, 0.2656, 0.8096], ["H", "4c", 0.2505, 0.4135, 0.8739], ["H", "4c", 0.2091, 0.1471, 0.2752], ["H", "4c", 0.2448, 0.4069, 0.554], ["H", "4c", 0.2434, 0.6, 0.1518], ["O", "2a", 0, 0.5943, 0], ["O", "4c", 0.0159, 0.5572, 0.683], ["O", "4c", 0.0367, 0.1469, 0.2782], ["O", "4c", 0.0547, 0.4671, 0.1723], ["O", "4c", 0.0984, 0.0545, 0.9382], ["O", "4c", 0.1978, 0.2472, 0.0277], ["S", "4c", 0.0479, 0.403, 0.2771]], "relaxed_in": "r²SCAN+rVV10", "starting_structure": "a measured one from the Crystallography Open Database"}, "ground_state": {"method": "r²SCAN+rVV10", "program": "dft", "energy_above_hull_meV_per_atom": 218, "magnetic_order": "none"}, "notes_on_the_results": {"notes": ["Electrons, whose edge lies at a point near k = (0.08, 0.43, 0.42): 2.37 mₑ along b, 81 at 14° from the normal to the bc plane and 260 at 14° from c, with a harmonic mean of 6.85. Their density-of-states mass, with all bands and valleys, is 10.2 mₑ. At the edge's own wavevector, the next band lies 0.07 eV higher. Among the states within 0.1 eV of the edge, that vertical distance falls to zero.", "Holes, whose edge lies at Γ: 26.3 mₑ along b, 30.9 at 11° from [101] and 77 at 13° from [10−1], with a harmonic mean of 36.0. Their density-of-states mass, with all bands and valleys, is 12.2 mₑ. At the edge's own wavevector, the next band lies 0.17 eV lower. Among the states within 0.1 eV of the edge, that vertical distance falls to about 0.03 eV.", "HSE06 puts the valence top at zone-boundary point k = (1, 0, −0.5), so the holes' masses may differ from these.", "The remaining notes are on the crystal's structure and ground state.", "Its volume ends 7% smaller than in the measured structure from which it began. The calculation leaves out thermal and zero-point expansion."], "on_the_method": {"known_error": "We have no test on crystals of molecules or on bands as narrow as its electrons' and holes', whose masses depend strongly on the functional, and whose real carriers often hop as small polarons."}}, "run_times": {"this_property": ["r²SCAN+rVV10 single point with band energies, 6 runs (65 atoms, 16 k-points): from 11 s (bands at 1 k-point) to 2.1 min (bands at 320 k-points) on 16 vCPUs, summing to 6.2 min.", "BoltzTraP2, band interpolation and Boltzmann transport (65 atoms, 10 bands, 391 irreducible k-points): 4 s on 4 vCPUs (AMD EPYC).", "Together these used 99 vCPU-minutes."]}}